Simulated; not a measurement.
{"formula": "BaGe(AsO4)2", "space_group": "C2/m", "property": "lattice thermal conductivity", "of": {"temperature_K": 300}, "method": {"name": "the phonons' Boltzmann equation with three-phonon, four-phonon and isotope scattering, and wave-like tunnelling between branches, on forces from r²SCAN", "program": "The DFT code, phono3py 4.13 and FourPhonon 1.3, with our own scripts for the force constants", "known_error": "In our test of r²SCAN near 300 K on 44 crystals that are bonded in three dimensions, it lay typically 13% above single crystals' measured values and 50% above polycrystals', and one in ten was off by a factor of 2."}, "notes": ["The crystal is taken as perfectly ordered, and any mixing of its elements on one kind of site, as in a solid solution, would usually lower the conductivity, and greatly if their masses differ widely.", "The conductivity is a mean over directions, for the perfect lattice as it is at 0 K, whether or not that survives to this temperature.", "The force constants were fitted to the forces in 118 randomly displaced supercells, with Born charges found by perturbation theory with r²SCAN.", "The strongest bonds set the cubic forces' share, which says little of a loosely held atom.", "The carriers' medians are weighted by the heat that each mode carries, and that of the free path needn't be the product of the other two. These medians follow whichever modes still carry the heat, so more scattering can raise them.", "The carriers' speed along a direction is only its part that way, and the figures that name no direction are of the mean.", "Branches are counted from the lowest at each wavevector.", "The phonons' mesh has 630 wavevectors, and a listed mode's share of the heat is that of all its equivalent wavevectors together. The modes nearest Γ also stand for the longer waves that the mesh misses, so their shares, and those of the lowest frequencies, depend on the mesh. The four-phonon rates are sampled at random, so the lifetime and share of a mode that is scattered mostly that way can be far off.", "Tunnelling between branches is in the conductivity, and is left out of the shares of the heat and of the medians.", "An element's sites are numbered in the order in which the structure lists them.", "Wavevectors q are in the reciprocal axes of the conventional cell.", "The remaining notes are on the crystal's structure and ground state.", "The gap in r²SCAN is typically 20 to 30% too narrow, by our tests."], "values": {"conductivity_W_per_m_K": 2.5, "conductivity_by_axis_W_per_m_K": {"a": 2.2, "b": 3.7, "c": 1.8}, "principal_conductivities_W_per_m_K": [1.7, 2.3, 3.7], "isotopically_pure_conductivity_W_per_m_K": 2.6, "conductivity_in_100_nm_grains_W_per_m_K": 2.1, "conductivity_by_axis_within_one_100_nm_grain_W_per_m_K": {"a": 1.7, "b": 3.1, "c": 1.4}, "frequency_below_which_heat_is_carried_in_100_nm_grains_cm-1": {"50%": 99, "90%": 356}, "percent_of_heat_by_the_lowest_three_branches_in_100_nm_grains": 43, "lattice_thermal_diffusivity_mm2_per_s": 1.2, "isochoric_heat_capacity_MJ_per_m3_K": 2.13, "heat_carriers": {"median_free_path_nm": 5.1, "median_speed_km_per_s": 2.6, "median_lifetime_ps": 2.5, "percent_of_heat_capacity_that_carries_half_the_heat": 2.3}, "heat_carriers_along_the_best_direction": {"median_speed_km_per_s": 2.3, "median_lifetime_ps": 1.3, "percent_of_heat_capacity_that_carries_half_the_heat": 2.7}, "heat_carriers_along_the_worst_direction": {"median_speed_km_per_s": 1.7, "median_lifetime_ps": 4.9, "percent_of_heat_capacity_that_carries_half_the_heat": 0.53}, "frequency_below_which_heat_is_carried_cm-1": {"50%": 68, "90%": 322}, "percent_of_heat_by_frequency_cm-1": {"0 to 50": 38, "50 to 100": 22, "100 to 150": 8, "150 to 200": 7, "200 to 250": 9, "250 to 300": 4, "300 to 350": 4, "350 to 400": 2, "400 to 450": 1, "over 450": 5}, "percent_of_heat_by_branch": {"1": 11, "2": 22, "3": 21, "4": 5, "5": 5, "6": 2, "7 to 36": 35}, "modes_that_carry_the_most_heat": [{"branch": 3, "at": "q = (0, 1/9, 0)", "equivalent_wavevectors": 2, "frequency_cm-1": 46, "speed_km_per_s": 5.8, "lifetime_ps": 21, "percent_of_heat": 4.3}, {"branch": 3, "at": "q = (1/5, 0, 0)", "equivalent_wavevectors": 2, "frequency_cm-1": 39, "speed_km_per_s": 4.7, "lifetime_ps": 22, "percent_of_heat": 3.9}, {"branch": 3, "at": "q = (0, 0, 1/7)", "equivalent_wavevectors": 2, "frequency_cm-1": 31, "speed_km_per_s": 5.0, "lifetime_ps": 27, "percent_of_heat": 3.5}, {"branch": 2, "at": "q = (0, 1/9, 0)", "equivalent_wavevectors": 2, "frequency_cm-1": 23, "speed_km_per_s": 3.2, "lifetime_ps": 46, "percent_of_heat": 3.0}, {"branch": 2, "at": "q = (0, 1/9, 1/7)", "equivalent_wavevectors": 4, "frequency_cm-1": 31, "speed_km_per_s": 3.0, "lifetime_ps": 27, "percent_of_heat": 2.5}, {"branch": 2, "at": "q = (1/5, 0, 0)", "equivalent_wavevectors": 2, "frequency_cm-1": 25, "speed_km_per_s": 2.8, "lifetime_ps": 35, "percent_of_heat": 2.1}, {"branch": 3, "at": "q = (1/5, 0, −1/7)", "equivalent_wavevectors": 2, "frequency_cm-1": 53, "speed_km_per_s": 5.1, "lifetime_ps": 11, "percent_of_heat": 1.7}, {"branch": 1, "at": "q = (0, 1/9, 1/7)", "equivalent_wavevectors": 4, "frequency_cm-1": 27, "speed_km_per_s": 2.8, "lifetime_ps": 21, "percent_of_heat": 1.7}], "heat_capacity_weighted_anharmonic_linewidth_percent_of_frequency": 3.4, "cubic_forces_at_classical_thermal_displacements_percent_of_harmonic": 14, "four_phonon_percent_of_heat_carrying_phonons_scattering": 17, "tunnelling_percent_of_conductivity": 11}, "structure": {"cell": {"a": 8.107, "b": 5.324, "c": 7.814, "beta": 94.98}, "sites": [["Ba", "2a", 0, 0, 0], ["Ge", "2c", 0, 0, 0.5], ["As", "4i", 0.3712, 0, 0.6936], ["O", "4i", 0.2284, 0, 0.5246], ["O", "4i", 0.3149, 0, 0.8929], ["O", "8j", 0.0047, 0.2426, 0.3223]], "relaxed_in": "r²SCAN", "starting_structure": "a calculated one from the Materials Project"}, "ground_state": {"method": "r²SCAN", "program": "dft", "energy_above_hull_meV_per_atom": 0, "magnetic_order": "none"}, "notes_on_the_results": {"notes": ["The direction of the lowest principal value lies 21° from the normal to a and b.", "The conductivity would be 23% higher without four-phonon scattering, and unchanged in the relaxation-time approximation.", "Our own correction for the longest sound waves, which phono3py's mesh samples poorly, gives 12% of the conductivity.", "The grains' walls are taken to scatter every phonon. The conductivity in grains includes 0.28 W/(m K) of tunnelling, which was calculated again with the walls' scattering added to the modes' widths. The values by axis within one grain include tunnelling.", "Tunnelling isn't calculated again for the mean values without four-phonon scattering and with one isotope of each element, but is held at 0.28 W/(m K).", "By the fitted force constants, the lowest optical mode at Γ is 66 cm⁻¹, moving the atoms mostly along b, with 68% of its kinetic energy on Ba and 16% on O; and the lowest mode of the waves that double the cell, at q = (1, 0, 1/2), is 16 cm⁻¹, moving the atoms mostly along b, with 69% of its kinetic energy on Ba and 29% on O (20% on O3). Under 40 cm⁻¹ the fit can be off by tens of cm⁻¹, and can hide a weak instability. A mode can be low because its atoms are heavy, so these shares needn't show which atom is held most loosely.", "A separate calculation of its harmonic spectrum, by frozen waves, found no imaginary mode at its own wavevectors."]}, "run_times": {"this_property": ["Drawing of randomly displaced supercells: 2 s on 4 vCPUs (Intel Xeon).", "r²SCAN single point, 82 runs: from 10 s (36 atoms, 2×2×2 k-mesh) to 35 s (48 atoms, 2×2×2 k-mesh) on 4 vCPUs (AMD EPYC), summing to 27 min.", "r²SCAN single point, 40 runs: from 7 s (60 atoms, 6 k-points) to 15 s (60 atoms, 2×2×2 k-mesh) on 16 vCPUs (AMD EPYC), summing to 7.2 min.", "r²SCAN DFPT permittivity and Born charges with their ground state (12 atoms, 63 k-points, further k-points of its own for the field's response): 34 s on 4 vCPUs (Intel Xeon 6975P-C).", "phono3py and FourPhonon, phonon Boltzmann transport with three-phonon scattering and randomly sampled four-phonon processes, after a fit of force constants to given forces (12 atoms, 630 three-phonon q-points): 5.4 min on 16 vCPUs (AMD EPYC).", "Together these used 5.2 vCPU-hours."]}}